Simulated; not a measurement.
{"step": "cyclo[CCHCHCHCH]* → CHCHCHCHC*", "face": "Co(0001)", "about": "Part of a network of reactions for the thermal atomic layer deposition of Co on itself. The slab was cut from the crystal at rev-vdW-DF2's lattice (a = 2.478, c = 4.003 Å), and is 6.0 Å thick, with its lowest 50% of atoms held. It's a magnet in rev-vdW-DF2, with up to 1.7 μB on an atom, and the learned potentials that proposed its structures take no spin. In rev-vdW-DF2's tests of this slab with Cl, CO and an adatom, a finer k-mesh than the energies' moved an energy of adsorption by up to 0.02 eV (1.2%), a wider cell (where the site was the same) by 0.01 eV (0.7%), and more held layers by 0.02 eV (0.9%), where the percentages are of those energies' mean size. r²SCAN+rVV10 makes the clean slab a stronger magnet than rev-vdW-DF2 does (1.80 μB an atom against 1.67), and can stand apart on it: counted from CH₄ and H₂, it puts a C atom 0.67 eV higher, against at most 0.13 on the pure metals without spin.", "method": "Plane-wave PAW DFT in our DFT code. rev-vdW-DF2 made the structures and vibrations, from starts that learned potentials proposed, and r²SCAN+rVV10, optB88-vdW and RPBE are single points on those structures. optB88-vdW is close kin to rev-vdW-DF2, so their agreement shows little, and RPBE has no dispersion, so it binds large fragments too weakly. A star marks what is adsorbed. Each fragment is alone in its cell on a clean face, where a film that grows is crowded and rough. Energies are electronic, with no zero-point energy unless they say so. The slab is Co64, with its lowest 32 atoms held, in a cell of 0.85 nm² by 22.5 Å, with a dipole correction. Its k-mesh is 2×2 shifted for structures and 3×3 shifted for energies, which are extrapolated from a Gaussian smearing of 0.2 eV. Each energy had a search for lower electronic states. rev-vdW-DF2's also tested for a magnet, and the other methods have spin only where it found one. Wavenumbers are with the slab held still, so by the reduced mass the stretch of a bond to one of its atoms is too low, by up to about half where that atom is much the lighter. Reactants and products are each at their lowest found, and apart, from runs that aren't among those timed here. Atoms count as bonded within 1.22 times the sum of their covalent radii plus 0.1 Å, and hollows of different stacking aren't told apart.", "search": "The learned potential PET-MAD began 18 scans and 40 guesses with the bonds half made, and refined the lowest, which it also tried at 24 other places. Another learned potential climbed from 32 copies of the lowest tops. DFT tried 3 of the lowest paths, and a lower one may exist. Moves between sites and conformers are taken to be faster than the step. One calculator jumped between all these structures, which is the likely cause of any warning on its trajectory's energy.", "known_errors": ["Against 15 barriers of small molecules on Ru, Rh, Ir and NiAl, derived from measurements (three are those of functionals that match molecular beams, one of them RPBE), the mean absolute error was 0.41 eV (46% of the mean size) in rev-vdW-DF2, 0.50 (55%) in r²SCAN+rVV10, 0.35 (39%) in optB88-vdW and 0.16 (18%) in RPBE. On average rev-vdW-DF2 put the 7 from the gas 0.56 eV (77%) too low, the 5 splittings on the surface 0.29 eV (31%) too low and the 3 recombinations 0.28 eV (22%) too high. In rev-vdW-DF2, 29 differences between them of over 0.2 eV (0.87 on average) were 58% off, and 86% had the right sign. So rev-vdW-DF2 missed our pass mark (0.2 eV and 25%, with differences under 50% off and 85% right in sign). RPBE met it. Trends between faces are barely tested. No measured case had a halogen, a precursor or a large ligand, or was on Mo or a silicide.", "A random 162 steps were searched again on PET-MAD alone, about three times as hard and from another seed. In rev-vdW-DF2 its top was over 0.1 eV lower (about 14% of a typical barrier) in 24, and that much higher in 11. Only 10 of the lower ones were converged saddles that lead to the products, and those were at most 0.5 eV lower.", "As a test of the program alone, VASP made r²SCAN+rVV10 single points on the same structures for 1099 steps of smaller fragments without spin. Its barriers differed from our DFT code's by a mean 0.004 eV (0.6% of their mean size), and by at most 0.03."], "outcome": "The top is a saddle that was converged on DFT's forces, with a negative curvature along its mode. DFT relaxations from its two sides gave the structures before and after it. Those could stop at 0.05 eV/Å, so either may be a shelf and no true minimum.", "top_above_the_reactants_eV": {"rev-vdW-DF2": 0.38, "r²SCAN+rVV10": 0.42, "optB88-vdW": 0.46, "RPBE": 0.49, "range": "0.11 eV, 25% of their mean size (0.08 eV without RPBE)"}, "reaction_energy_eV": {"rev-vdW-DF2": -0.53, "r²SCAN+rVV10": -0.41, "optB88-vdW": -0.5, "RPBE": -0.4, "range": "0.13 eV, 28% of their mean size (0.12 eV without RPBE)", "signs": "agree"}, "rates": {"about": "By transition-state theory, at kT/h over the highest in free energy of the top and the two sides, with no tunnelling, diffusion or count of equivalent paths. Where two fragments meet, a constant is per site, and is to be multiplied by both coverages. The adsorbate's atoms vibrate harmonically on a rigid slab, with imaginary modes and those under 50 cm⁻¹ raised to that, which understates the entropy of what is loosely bound.", "°C": [200, 300, 400], "forward": {"rev-vdW-DF2_zero_point_change_to_the_top_eV": -0.04, "rev-vdW-DF2_prefactor_over_the_top_at_300_°C_per_s": "2.3e+12", "log10_rate_constant_per_s": {"rev-vdW-DF2": [8.8, 9.4, 9.9], "r²SCAN+rVV10": [8.3, 9.0, 9.5], "optB88-vdW": [7.9, 8.7, 9.3], "RPBE": [7.5, 8.4, 9.0], "range": [1.3, 1.0, 0.9], "range_without_RPBE": [0.9, 0.7, 0.6]}}, "backward": {"rev-vdW-DF2_zero_point_change_to_the_top_eV": -0.02, "rev-vdW-DF2_prefactor_over_the_top_at_300_°C_per_s": "6.1e+12", "log10_rate_constant_per_s": {"rev-vdW-DF2": [3.2, 4.9, 6.1], "r²SCAN+rVV10": [4.0, 5.6, 6.7], "optB88-vdW": [2.7, 4.5, 5.8], "RPBE": [3.5, 5.2, 6.3], "range": [1.3, 1.1, 0.9], "range_without_RPBE": [1.3, 1.1, 0.9]}}}, "in_rev-vdW-DF2": {"apart": {"cyclo[CCHCHCHCH]*": "C to 3 Co; C to 1 Co (×4)", "CHCHCHCHC*": "C to 3 Co (×2); C to 1 Co (×2); H to 1 Co"}, "along_the_path": {"before": {"eV_against_the_top_on_the_structures_mesh": -0.39, "parting_C1–C2_Å": 1.48, "bonded": "C to 3 Co; C to 1 Co (×4)"}, "top": {"eV_against_the_top_on_the_structures_mesh": 0.0, "parting_C1–C2_Å": 1.86, "bonded": "C to 3 Co; C to 2 Co; C to 1 Co (×3)"}, "after": {"eV_against_the_top_on_the_structures_mesh": -0.91, "parting_C1–C2_Å": 2.67, "bonded": "C to 3 Co (×2); H to 1 Co; C to 1 Co (×2)"}}, "at_the_top": {"bonds_to_the_slab_Å": {"C1–Co(s)": [1.89, 1.96, 2.05], "C2–Co(s)": [1.96, 2.11], "C4–Co(s)": [2.03], "C6–Co(s)": [2.2], "C8–Co(s)": [2.0]}, "own_bonds_Å": {"C1–C2": 1.86, "C2–H3": 1.1, "C2–C4": 1.45, "C4–H5": 1.09, "C4–C6": 1.46, "C6–H7": 1.09, "C1–C8": 1.44, "C6–C8": 1.43, "C8–H9": 1.09}, "bader_charge_e": -0.85, "bader_charges_e": {"C1": -0.46, "C2": -0.3, "H3": 0.05, "C4": -0.1, "H5": 0.05, "C6": -0.13, "H7": 0.06, "C8": -0.09, "H9": 0.06}, "work_function_eV": {"clean": 5.21, "with_it": 4.36}, "d_band_centre_of_the_bonded_atoms_when_clean_eV": -1.39, "moment_of_the_cell_μB": {"clean": 106.89, "with_it": 104.36}, "largest_move_of_a_slab_atom_Å": 0.16, "wavenumbers_cm-1": "365i 132 178 219 263 391 442 517 537 627 728 756 772 818 867 949 1005 1041 1118 1124 1258 1318 1324 2933 3044 3056 3070", "structure_Å": "C1 0.00 0.00 1.35; C2 -1.83 0.20 1.62; H3 -2.43 -0.51 2.22; C4 -1.86 1.59 2.03; H5 -2.65 1.97 2.69; C6 -0.53 2.18 2.11; H7 -0.36 3.16 2.56; C8 0.49 1.18 2.02; H9 1.49 1.28 2.43; Co(s) -1.15 -0.67 0.00; Co(s) 1.32 -0.69 0.08; Co(s) 0.14 1.61 0.10; Co(s) -2.45 1.51 0.09"}}, "run_times": ["a search for a fragment's poses with the learned potential PET-MAD (73 atoms): 704 s on 16 vCPUs (Intel Xeon).", "a search for a step's saddles with the learned potential PET-MAD (73 atoms): 626 s on 16 vCPUs (AMD EPYC).", "rev-vdW-DF2 search for a saddle and its ends in our DFT code, with the learned potential PET-MAD choosing the steps, 2 runs (73 atoms): 858 to 1,887 s each on 16 vCPUs (AMD EPYC, Intel Xeon).", "rev-vdW-DF2 relaxation of a slab in our DFT code (64 atoms): 82 s on 16 vCPUs (Intel Xeon).", "rev-vdW-DF2 single point on a slab in our DFT code, with a search for lower electronic states, 3 runs (64 to 73 atoms): 138 to 373 s each on 16 vCPUs (Intel Xeon).", "r²SCAN+rVV10 single point on a slab in our DFT code, with a search for lower electronic states, 2 runs (64 to 73 atoms): 241 to 417 s each on 16 vCPUs (AMD EPYC, Intel Xeon).", "optB88-vdW single point on a slab in our DFT code, with a search for lower electronic states, 2 runs (64 to 73 atoms): 277 to 467 s each on 16 vCPUs (Intel Xeon).", "RPBE single point on a slab in our DFT code, with a search for lower electronic states, 2 runs (64 to 73 atoms): 124 to 147 s each on 16 vCPUs (AMD EPYC).", "searches for saddles and their ends with a learned potential, and not DFT (73 atoms): 14 s on one shared H100.", "rev-vdW-DF2 force constants of an adsorbate by finite differences in our DFT code, 2 runs (73 atoms): 562 to 1,063 s each on 16 vCPUs (AMD EPYC, Intel Xeon)."]}